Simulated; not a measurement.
{"series": "Core levels of the products of the adsorption of B2H6 on the metals, nitrides and oxides that meet in selective deposition", "what_changes": "the surface", "about": "These values are gathered from the members' own records, and the series may have further members that aren't given here. A pair of members is compared in the methods that have both. The methods disagree on it if two put it in opposite orders, each by more than any stated margin, and it's otherwise too close to tell if one is within that margin. Signs are counted likewise. A percentage is null where the mean size is within the margin. Agreement between methods doesn't show that they're right.", "quantities": [{"quantity": "B 1s binding energy from the Fermi level, in eV", "methods_and_checks": ["Plane-wave PAW DFT in VASP 6.6.1, as the difference of total energies with and without a core hole, corrected on a surface for the hole's periodic images. Each functional takes the same structure, which r²SCAN+rVV10 in our DFT code relaxed, mostly from a learned potential's proposal. Each element's binding energies are tied to one measured line, so the functionals' agreement on their size shows little, and it's their changes between members that test them. The runs have a frozen core, and on our test molecules r²SCAN's 2p shifts of Al, Si, P and S were on average 6 to 7% larger than all-electron PySCF's, by up to 0.6 eV, and some metals' were off by as large a share or more. A small shift whose initial- and final-state parts nearly cancel can be off by a larger one. A member with unlike atoms of an element gives the sort that its note names. Unless the quantity names an element, that atom can be of another element from one member to the next, as the one that binds comes first. Outside metals each face has its own zero, its vacuum level, so a change of binding energy between faces includes that of their potentials, and spectra wouldn't show it as it stands. Members can differ in their site and coverage, and their own records have the known errors."], "members": [{"member": "bare Co(0001)", "note": "1s of B in B2H5, bonded to 3 H and B, and to 3 Co of the surface; its sort is unchecked against measurements", "r²SCAN": 188.58, "RPBE": 189.0, "PBEsol": 188.89}, {"member": "bare Ru(0001)", "note": "1s of B in B2H5, bonded to 3 H and B, and to 3 Ru of the surface; its sort is unchecked against measurements", "r²SCAN": 189.11, "RPBE": 189.49, "PBEsol": 189.38}, {"member": "Ru(0001), with a quarter layer of O in hcp hollows (2×2)", "note": "1s of B in B2H5, bonded to 3 H and B, and to 2 Ru of the surface; its sort is unchecked against measurements", "r²SCAN": 188.67, "RPBE": 189.08, "PBEsol": 188.98}, {"member": "bare Mo(110)", "note": "1s of B in B2H5, bonded to 3 H and B, and to 3 Mo of the surface; its sort is unchecked against measurements", "r²SCAN": 189.07, "RPBE": 189.47, "PBEsol": 189.36}, {"member": "Mo(110), with half a layer of O in threefold hollows (2×1)", "note": "1s of B in BH3, bonded to 3 H, and to O and Mo of the surface; its sort is unchecked against measurements", "r²SCAN": 189.87, "RPBE": 190.2, "PBEsol": 190.05}, {"member": "bare W(110)", "note": "1s of B in BH2, bonded to 2 H, and to 4 W of the surface; its sort is unchecked against measurements", "r²SCAN": 188.2, "RPBE": 188.62, "PBEsol": 188.59}], "agreement": {"margin": 0.1, "all methods": {"on_each_member's_sign": {"agree": 6, "disagree": 0}, "on_each_pair's_order": {"agree": 13, "disagree": 0, "too_close_to_tell": 2}}, "RPBE against r²SCAN": {"on_each_member's_sign": {"agree": 6, "disagree": 0}, "on_each_pair's_order": {"agree": 13, "disagree": 0, "too_close_to_tell": 2}, "mean_difference": 0.393, "mean_absolute_difference_as_percent_of_the_mean_size": 0.2, "mean_absolute_difference_in_changes_between_members_as_percent_of_their_mean_size": 5.6}, "PBEsol against r²SCAN": {"on_each_member's_sign": {"agree": 6, "disagree": 0}, "on_each_pair's_order": {"agree": 13, "disagree": 0, "too_close_to_tell": 2}, "mean_difference": 0.292, "mean_absolute_difference_as_percent_of_the_mean_size": 0.2, "mean_absolute_difference_in_changes_between_members_as_percent_of_their_mean_size": 11.5}}}, {"quantity": "shift from free B2H6's B bonded to 4 H and B, in eV", "methods_and_checks": ["Plane-wave PAW DFT in VASP 6.6.1, as the difference of total energies with and without a core hole, corrected on a surface for the hole's periodic images. Each functional takes the same structure, which r²SCAN+rVV10 in our DFT code relaxed, mostly from a learned potential's proposal. Each element's binding energies are tied to one measured line, so the functionals' agreement on their size shows little, and it's their changes between members that test them. The runs have a frozen core, and on our test molecules r²SCAN's 2p shifts of Al, Si, P and S were on average 6 to 7% larger than all-electron PySCF's, by up to 0.6 eV, and some metals' were off by as large a share or more. A small shift whose initial- and final-state parts nearly cancel can be off by a larger one. A member with unlike atoms of an element gives the sort that its note names. Unless the quantity names an element, that atom can be of another element from one member to the next, as the one that binds comes first. Outside metals each face has its own zero, its vacuum level, so a change of binding energy between faces includes that of their potentials, and spectra wouldn't show it as it stands. Members can differ in their site and coverage, and their own records have the known errors."], "members": [{"member": "bare Co(0001)", "note": "1s of B in B2H5, bonded to 3 H and B, and to 3 Co of the surface; counted from free B2H6's B bonded to 4 H and B; its sort is unchecked against measurements", "r²SCAN": -3.2, "RPBE": -3.32, "PBEsol": -3.01}, {"member": "bare Ru(0001)", "note": "1s of B in B2H5, bonded to 3 H and B, and to 3 Ru of the surface; counted from free B2H6's B bonded to 4 H and B; its sort is unchecked against measurements", "r²SCAN": -2.64, "RPBE": -2.74, "PBEsol": -2.45}, {"member": "Ru(0001), with a quarter layer of O in hcp hollows (2×2)", "note": "1s of B in B2H5, bonded to 3 H and B, and to 2 Ru of the surface; counted from free B2H6's B bonded to 4 H and B; its sort is unchecked against measurements", "r²SCAN": -2.92, "RPBE": -3.0, "PBEsol": -2.73}, {"member": "bare Mo(110)", "note": "1s of B in B2H5, bonded to 3 H and B, and to 3 Mo of the surface; counted from free B2H6's B bonded to 4 H and B; its sort is unchecked against measurements", "r²SCAN": -3.1, "RPBE": -3.19, "PBEsol": -2.91}, {"member": "Mo(110), with half a layer of O in threefold hollows (2×1)", "note": "1s of B in BH3, bonded to 3 H, and to O and Mo of the surface; counted from free B2H6's B bonded to 4 H and B; its sort is unchecked against measurements", "r²SCAN": -1.83, "RPBE": -2.0, "PBEsol": -1.8}, {"member": "bare W(110)", "note": "1s of B in BH2, bonded to 2 H, and to 4 W of the surface; counted from free B2H6's B bonded to 4 H and B; its sort is unchecked against measurements", "r²SCAN": -3.69, "RPBE": -3.8, "PBEsol": -3.5}, {"member": "hydroxylated monoclinic HfO₂(-111), with 2.3 terminal OH and 2.3 bridging OH per nm²", "note": "1s of B in B2H6, bonded to 3 H, and to O of the surface; counted from free B2H6's B bonded to 4 H and B; its sort is unchecked against measurements", "r²SCAN": -1.18, "HSE06": -1.13, "PBEsol": -1.31}], "agreement": {"margin": 0.1, "all methods": {"on_each_member's_sign": {"agree": 7, "disagree": 0}, "on_each_pair's_order": {"agree": 20, "disagree": 0, "too_close_to_tell": 1}}, "PBEsol against r²SCAN": {"on_each_member's_sign": {"agree": 7, "disagree": 0}, "on_each_pair's_order": {"agree": 20, "disagree": 0, "too_close_to_tell": 1}, "mean_difference": 0.121, "mean_absolute_difference_as_percent_of_the_mean_size": 6.0, "mean_absolute_difference_in_changes_between_members_as_percent_of_their_mean_size": 11.9}, "RPBE against r²SCAN": {"on_each_member's_sign": {"agree": 6, "disagree": 0}, "on_each_pair's_order": {"agree": 14, "disagree": 0, "too_close_to_tell": 1}, "mean_difference": -0.112, "mean_absolute_difference_as_percent_of_the_mean_size": 3.9, "mean_absolute_difference_in_changes_between_members_as_percent_of_their_mean_size": 4.9}}}, {"quantity": "shift from the substrate's own line, of a surface atom that the species has changed, in eV", "methods_and_checks": ["Plane-wave PAW DFT in VASP 6.6.1, as the difference of total energies with and without a core hole, corrected on a surface for the hole's periodic images. Each functional takes the same structure, which r²SCAN+rVV10 in our DFT code relaxed, mostly from a learned potential's proposal. Each element's binding energies are tied to one measured line, so the functionals' agreement on their size shows little, and it's their changes between members that test them. The runs have a frozen core, and on our test molecules r²SCAN's 2p shifts of Al, Si, P and S were on average 6 to 7% larger than all-electron PySCF's, by up to 0.6 eV, and some metals' were off by as large a share or more. A small shift whose initial- and final-state parts nearly cancel can be off by a larger one. A member with unlike atoms of an element gives the sort that its note names. Unless the quantity names an element, that atom can be of another element from one member to the next, as the one that binds comes first. Outside metals each face has its own zero, its vacuum level, so a change of binding energy between faces includes that of their potentials, and spectra wouldn't show it as it stands. Members can differ in their site and coverage, and their own records have the known errors."], "members": [{"member": "bare Co(0001)", "note": "2p3/2 of surface Co bonded to H and 9 Co, and to 2 B of the species; its own record has a doubt; its sort is unchecked against measurements", "r²SCAN": 0.12, "RPBE": 0.09, "PBEsol": 0.06}, {"member": "bare Ru(0001)", "note": "3d5/2 of surface Ru bonded to H and 9 Ru, and to 2 B of the species; its sort is unchecked against measurements", "r²SCAN": -0.16, "RPBE": -0.14, "PBEsol": -0.16}, {"member": "Ru(0001), with a quarter layer of O in hcp hollows (2×2)", "note": "3d5/2 of surface Ru bonded to H and 9 Ru, and to 2 B of the species; its sort is unchecked against measurements", "r²SCAN": -0.24, "RPBE": -0.22, "PBEsol": -0.25}, {"member": "bare Mo(110)", "note": "3d5/2 of surface Mo bonded to H and 10 Mo, and to 2 B of the species; its sort is unchecked against measurements", "r²SCAN": -0.23, "RPBE": -0.23, "PBEsol": -0.24}, {"member": "Mo(110), with half a layer of O in threefold hollows (2×1)", "note": "3d5/2 of surface Mo bonded to 2 H, O and 10 Mo, and to B of the species; its sort is unchecked against measurements", "r²SCAN": 0.11, "RPBE": 0.09, "PBEsol": 0.08}, {"member": "bare W(110)", "note": "4f7/2 of surface W bonded to H and 10 W, and to 2 B of the species; its sort is unchecked against measurements", "r²SCAN": -0.02, "RPBE": -0.02, "PBEsol": -0.03}, {"member": "hydroxylated monoclinic HfO₂(-111), with 2.3 terminal OH and 2.3 bridging OH per nm²", "note": "1s of surface O bonded to H and Hf, and to B of the species; its sort is unchecked against measurements", "r²SCAN": 3.25, "HSE06": 3.24, "PBEsol": 3.07}], "agreement": {"margin": 0.1, "all methods": {"on_each_member's_sign": {"agree": 4, "disagree": 0, "too_close_to_tell": 3}, "on_each_pair's_order": {"agree": 16, "disagree": 0, "too_close_to_tell": 5}}, "PBEsol against r²SCAN": {"on_each_member's_sign": {"agree": 4, "disagree": 0, "too_close_to_tell": 3}, "on_each_pair's_order": {"agree": 16, "disagree": 0, "too_close_to_tell": 5}, "mean_difference": -0.0429, "mean_absolute_difference_as_percent_of_the_mean_size": 7.3, "mean_absolute_difference_in_changes_between_members_as_percent_of_their_mean_size": 5.8}, "RPBE against r²SCAN": {"on_each_member's_sign": {"agree": 3, "disagree": 0, "too_close_to_tell": 3}, "on_each_pair's_order": {"agree": 11, "disagree": 0, "too_close_to_tell": 4}, "mean_difference": -0.00167, "mean_absolute_difference_as_percent_of_the_mean_size": 10.2, "mean_absolute_difference_in_changes_between_members_as_percent_of_their_mean_size": 12.5}}}]}